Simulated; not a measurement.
{"formula": "La6SbP2S3", "space_group": "C2/m", "property": "optical response and colour of a metal", "method": {"name": "r²SCAN+rVV10", "program": "dft", "known_error": "In our tests on 21 metals, its reflectance near 633 nm missed the measured one by 4 percentage points in the median, but by 19 to 28 in copper, TiN and AuAl₂, and in an earlier test by 38 in VN."}, "notes": ["The spectrum is that of independent particles, without local fields or spin–orbit coupling. The free electrons' damping isn't calculated, but taken as 0.1 eV. The transitions between bands are smeared by 0.1 eV, and their lifetimes, which would smooth peaks and dips, are left out.", "A reflectance is a flat surface's at normal incidence, and the colour is that of its mirror reflection in daylight. They and ε are means over polarisations. The film is free-standing and has that mean ε, and the sunlight is AM1.5G. The sphere is far smaller than the wavelength, and a value for a range is a mean over photon energy.", "r²SCAN+rVV10 misplaces the f levels of La, so the transitions from or to them are unreliable.", "The lowest plasmon is taken as the first energy at which ε₁ rises through zero with an ε₂ under 2, or under 5 if that zero is sharp. The strongest peak of energy loss can lie far higher."], "structure": {"cell": {"a": 18.583, "b": 4.276, "c": 8.554, "beta": 102.68}, "sites": [["La", "4i", 0.1686, 0, 0.58], ["La", "4i", 0.1725, 0, 0.0929], ["La", "4i", 0.4975, 0, 0.7333], ["Sb", "2a", 0, 0, 0], ["P", "4i", 0.3321, 0, 0.6649], ["S", "2c", 0, 0, 0.5], ["S", "4i", 0.335, 0, 0.1674]], "relaxed_in": "r²SCAN+rVV10", "starting_structure": "a calculated one from the Alexandria database"}, "values": {"unscreened_plasma_energy_of_free_electrons_eV": 3.5, "least_unscreened_plasma_energy_over_polarisations_eV": 3.15, "polarisation_of_plasmon_and_onset": "in the direction in which the crystal conducts best", "lowest_plasmon_eV": 1.47, "interband_onset_eV": null, "width_of_clear_window_above_plasmon_eV": 0.31, "reflectance_percent": {"450 nm": 28, "550 nm": 26, "633 nm": 19, "650 nm": 18}, "permittivity_at_633_nm": {"ε1": 5.7, "ε2": 2.4}, "interband_ε2": {"0.5 eV": 15, "0.75 eV": 4.0, "1 eV": 1.7, "1.25 eV": 0.95, "1.5 eV": 0.74, "2 eV": 2.4, "3 eV": 5.7, "5 eV": 6.7}, "colour_CIELAB": {"L*": 57, "a*": -6, "b*": -5, "C*": 8}, "sunlight_absorbed_by_an_opaque_piece_percent": 59, "daylight_through_a_10_nm_film_percent": 62, "width_of_hyperbolic_range_eV": 0.0, "absorption_of_a_small_sphere_in_water_um2_per_um3": {"400 to 700 nm": 10, "700 to 1350 nm": 21}, "mean_interband_ε2_from_800_to_2500_nm": 3.1}, "ground_state": {"method": "r²SCAN+rVV10", "program": "dft", "energy_above_hull_meV_per_atom": 37, "magnetic_order": "none"}, "notes_on_the_results": {"notes": ["The free electrons' plasma energy is 3.50 eV (3.8 at 12° from a, 3.5 along b and 3.2 at 25° from c). The plasmon is given for light polarised in the direction in which the crystal conducts best. With the transitions between bands, the lowest plasmon lies at 1.47 eV, where that polarisation's ε₁ rises through zero and ε₂, with the free electrons' part, is 0.91.", "Up to 8 eV, the mean ε₂ of the transitions between bands has a local peak of 7.8 at 7.1 eV. For light polarised in the direction in which the crystal conducts best, the ε₂ of the transitions between bands is already over 1 at 0.3 eV, the lowest energy that is looked at, so no onset is given. But it falls under 1 higher up. Counting only energies below 5 eV, it stays there longest from 0.97 eV, and that stretch ends at 1.78 eV. It stays under 1 from the plasmon up to 1.78 eV, which is a clear window of 0.31 eV.", "At 633 nm, depending on the polarisation, the reflectance runs from 18 to 20%, a contrast of 2 points.", "Between 0.5 and 5 eV, a small sphere of it in water absorbs with its most prominent peak at 1.28 eV, where its cross-section for each volume is 93 μm² per μm³ and ε is −3.4 + 1.3i. The sphere's plasmon needs ε₁ near −3.5 and a small ε₂.", "From 6.90 eV to 7.20 eV, ε₁ is negative for one polarisation and positive for another. But to count as hyperbolic it has to be larger in size than ε₂ in both, and no such range is 0.05 eV wide. Within that stretch it comes nearest at 7.10 eV, where ε is −0.92 + 7.4i along b and 1.0 + 7.9i at 37° from a."]}, "run_times": {"this_property": ["r²SCAN+rVV10 single point with independent-particle optics (12 atoms, 200 k-points, 100-point k-mesh for the optics, 219 bands, k·p interpolation between the k-points): 80 s on 16 vCPUs (AMD EPYC)."]}}